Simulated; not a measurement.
{"series": "SiH2SiH2* → 2 SiH2* on CoSi(100)", "what_changes": "the layer that covers the face", "about": "These values are gathered from the members' own records, and the series may have further members that aren't given here. A pair of members is compared in the methods that have both. The methods disagree on it if two put it in opposite orders, each by more than any stated margin, and it's otherwise too close to tell if one is within that margin. Signs are counted likewise. A percentage is null where the mean size is within the margin. Agreement between methods doesn't show that they're right.", "quantities": [{"quantity": "the top above the reactants, in eV", "methods_and_checks": ["Plane-wave PAW DFT. rev-vdW-DF2 made the structures and vibrations, from starts that learned potentials proposed, and r²SCAN+rVV10, optB88-vdW and RPBE are single points on those structures. optB88-vdW is close kin to rev-vdW-DF2, so their agreement shows little. RPBE has no dispersion, so it binds large fragments too weakly, to the slab and to each other. A star marks what is adsorbed. Energies are electronic, with no zero-point energy unless they say so. PET-MAD ran with D3 dispersion. A covered cell keeps its whole layer, and no barrier to getting through that is counted. Against 15 barriers of small molecules on Ru, Rh, Ir and NiAl, derived from measurements (three are those of functionals that match molecular beams, one of them RPBE), the mean absolute error was 0.41 eV (46% of the mean size) in rev-vdW-DF2, 0.50 (55%) in r²SCAN+rVV10, 0.35 (39%) in optB88-vdW and 0.16 (18%) in RPBE. On average rev-vdW-DF2 put the 7 from the gas 0.56 eV (77%) too low, the 5 splittings on the surface 0.29 eV (31%) too low and the 3 recombinations 0.28 eV (22%) too high. In rev-vdW-DF2, 29 differences between them of over 0.2 eV (0.87 on average) were 58% off, and 86% had the right sign. So rev-vdW-DF2 missed our pass mark (0.2 eV and 25%, with differences under 50% off and 85% right in sign). RPBE met it. Trends between faces are barely tested. No measured case had a halogen, a precursor or a large ligand, or was on Mo or a silicide. That check is of clean faces. Among spectators only two values were checked, water's binding among O on Ru and CO's barrier to burning among O on Rh (with 0.44 of a layer, against the measured 0.5), and the mean absolute error was 0.18 eV (20% of the mean size) in rev-vdW-DF2, 0.33 (37%) in r²SCAN+rVV10, 0.18 (21%) in optB88-vdW and 0.27 (30%) in RPBE. These are too few for a pass."], "members": [{"member": "none", "rev-vdW-DF2": 0.64, "r²SCAN+rVV10": 0.77, "optB88-vdW": 0.58, "RPBE": 0.62}, {"member": "Si*, 15 in the cell, or 12.8 a nm²", "note": "Its own record lists doubts.", "rev-vdW-DF2": 1.15, "r²SCAN+rVV10": 1.17, "optB88-vdW": 1.26, "RPBE": 1.22}], "agreement": {"margin": 0.05, "all methods but RPBE": {"on_each_member's_sign": {"agree": 2, "disagree": 0}, "on_each_pair's_order": {"agree": 1, "disagree": 0}}, "all methods": {"on_each_member's_sign": {"agree": 2, "disagree": 0}, "on_each_pair's_order": {"agree": 1, "disagree": 0}}, "r²SCAN+rVV10 against rev-vdW-DF2": {"on_each_member's_sign": {"agree": 2, "disagree": 0}, "on_each_pair's_order": {"agree": 1, "disagree": 0}, "mean_difference": 0.075, "mean_absolute_difference_as_percent_of_the_mean_size": 8.4, "mean_absolute_difference_in_changes_between_members_as_percent_of_their_mean_size": 21.6}, "optB88-vdW against rev-vdW-DF2": {"on_each_member's_sign": {"agree": 2, "disagree": 0}, "on_each_pair's_order": {"agree": 1, "disagree": 0}, "mean_difference": 0.025, "mean_absolute_difference_as_percent_of_the_mean_size": 9.5, "mean_absolute_difference_in_changes_between_members_as_percent_of_their_mean_size": 33.3}, "RPBE against rev-vdW-DF2": {"on_each_member's_sign": {"agree": 2, "disagree": 0}, "on_each_pair's_order": {"agree": 1, "disagree": 0}, "mean_difference": 0.025, "mean_absolute_difference_as_percent_of_the_mean_size": 5.0, "mean_absolute_difference_in_changes_between_members_as_percent_of_their_mean_size": 17.6}}}]}